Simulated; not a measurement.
{"formula": "MgCdS2", "space_group": "I-42d", "property": "lattice thermal conductivity", "of": {"temperature_K": 300}, "method": {"name": "the phonons' Boltzmann equation with three-phonon, four-phonon and isotope scattering, and wave-like tunnelling between branches, on forces from r²SCAN", "program": "The DFT code, phono3py 4.13 and FourPhonon 1.3, with our own scripts for the force constants", "known_error": "In our test of r²SCAN near 300 K on 44 crystals that are bonded in three dimensions, it lay typically 13% above single crystals' measured values and 50% above polycrystals', and one in ten was off by a factor of 2."}, "notes": ["Mg and Cd are ordered here on sites with like surroundings, over which a real sample may mix them at random. The conductivity is the ordered model's. Scattering by disorder is left out, so the disordered alloy's may be several times lower, above all where it mixes unlike masses.", "The conductivity is a mean over directions, for the perfect lattice as it is at 0 K, whether or not that survives to this temperature.", "The force constants were fitted to the forces in 140 randomly displaced supercells, with Born charges found by perturbation theory with r²SCAN.", "The strongest bonds set the cubic forces' share, which says little of a loosely held atom.", "The carriers' medians are weighted by the heat that each mode carries, and that of the free path needn't be the product of the other two. These medians follow whichever modes still carry the heat, so more scattering can raise them.", "Branches are counted from the lowest at each wavevector.", "The phonons' mesh has 1,210 wavevectors, and a listed mode's share of the heat is that of all its equivalent wavevectors together. The modes nearest Γ also stand for the longer waves that the mesh misses, so their shares, and those of the lowest frequencies, depend on the mesh.", "Tunnelling between branches is in the conductivity, and is left out of the shares of the heat and of the medians.", "Wavevectors q are in the reciprocal axes of the conventional cell.", "The remaining notes are on the crystal's structure and ground state.", "The gap in r²SCAN is typically 20 to 30% too narrow, by our tests."], "values": {"conductivity_W_per_m_K": 8.4, "conductivity_by_axis_W_per_m_K": {"a": 8.3, "b": 8.3, "c": 8.6}, "isotopically_pure_conductivity_W_per_m_K": 8.6, "conductivity_in_100_nm_grains_W_per_m_K": 3.3, "conductivity_by_axis_within_one_100_nm_grain_W_per_m_K": {"a": 3.2, "b": 3.2, "c": 3.3}, "frequency_below_which_heat_is_carried_in_100_nm_grains_cm-1": {"50%": 47, "90%": 152}, "percent_of_heat_by_the_lowest_three_branches_in_100_nm_grains": 66, "lattice_thermal_diffusivity_mm2_per_s": 5.4, "isochoric_heat_capacity_MJ_per_m3_K": 1.56, "heat_carriers": {"median_free_path_nm": 230, "median_speed_km_per_s": 2.4, "median_lifetime_ps": 100, "percent_of_heat_capacity_that_carries_half_the_heat": 0.43}, "frequency_below_which_heat_is_carried_cm-1": {"50%": 33, "90%": 79}, "percent_of_heat_by_frequency_cm-1": {"0 to 20": 18, "20 to 40": 52, "40 to 60": 16, "60 to 80": 4, "80 to 100": 2, "100 to 120": 2, "120 to 140": 1, "140 to 160": 2, "over 160": 3}, "percent_of_heat_by_branch": {"1": 31, "2": 31, "3": 23, "4": 2, "5": 2, "6": 2, "7 to 24": 8}, "modes_that_carry_the_most_heat": [{"branch": 3, "at": "q = (1/11, 0, 0)", "equivalent_wavevectors": 4, "frequency_cm-1": 24, "speed_km_per_s": 4.5, "lifetime_ps": 200, "percent_of_heat": 6.0}, {"branch": 3, "at": "q = (1/11, 0, 1/5)", "equivalent_wavevectors": 8, "frequency_cm-1": 38, "speed_km_per_s": 4.4, "lifetime_ps": 110, "percent_of_heat": 5.8}, {"branch": 1, "at": "q = (1/11, 0, 0)", "equivalent_wavevectors": 4, "frequency_cm-1": 12, "speed_km_per_s": 2.4, "lifetime_ps": 560, "percent_of_heat": 4.9}, {"branch": 2, "at": "q = (1/11, 0, 0)", "equivalent_wavevectors": 4, "frequency_cm-1": 14, "speed_km_per_s": 2.6, "lifetime_ps": 460, "percent_of_heat": 4.9}, {"branch": 2, "at": "q = (1/11, 0, 1/5)", "equivalent_wavevectors": 8, "frequency_cm-1": 24, "speed_km_per_s": 2.9, "lifetime_ps": 160, "percent_of_heat": 3.7}, {"branch": 3, "at": "q = (1/11, 1/11, 0)", "equivalent_wavevectors": 4, "frequency_cm-1": 36, "speed_km_per_s": 4.6, "lifetime_ps": 120, "percent_of_heat": 3.4}, {"branch": 3, "at": "q = (0, 0, 1/5)", "equivalent_wavevectors": 2, "frequency_cm-1": 26, "speed_km_per_s": 4.4, "lifetime_ps": 200, "percent_of_heat": 3.3}, {"branch": 2, "at": "q = (2/11, 1/11, 1/5)", "equivalent_wavevectors": 16, "frequency_cm-1": 29, "speed_km_per_s": 2.2, "lifetime_ps": 120, "percent_of_heat": 2.3}], "heat_capacity_weighted_anharmonic_linewidth_percent_of_frequency": 1.4, "cubic_forces_at_classical_thermal_displacements_percent_of_harmonic": 22, "four_phonon_percent_of_heat_carrying_phonons_scattering": 14, "tunnelling_percent_of_conductivity": 2}, "structure": {"cell": {"a": 5.763, "c": 11.54}, "sites": [["Mg", "4a", 0, 0, 0], ["Cd", "4b", 0, 0, 0.5], ["S", "8d", 0.2351, 0.25, 0.125]], "relaxed_in": "r²SCAN", "starting_structure": "a calculated one from the Alexandria database"}, "ground_state": {"method": "r²SCAN", "program": "dft", "energy_above_hull_meV_per_atom": 16, "magnetic_order": "none"}, "notes_on_the_results": {"notes": ["The conductivity would be 16% higher without four-phonon scattering, and unchanged in the relaxation-time approximation.", "Our own correction for the longest sound waves, which phono3py's mesh samples poorly, gives 16% of the conductivity.", "The grains' walls are taken to scatter every phonon. The conductivity in grains includes 0.14 W/(m K) of tunnelling, which was calculated again with the walls' scattering added to the modes' widths. The values by axis within one grain include tunnelling.", "By the fitted force constants, the lowest optical mode at Γ is 68 cm⁻¹, moving the atoms mostly perpendicular to c, with 82% of its kinetic energy on Cd and 14% on S; and the lowest mode of the waves that double the cell, at q = (1/2, 1/2, 0), is 47 cm⁻¹, with 80% of its kinetic energy on Cd and 18% on S. A mode can be low because its atoms are heavy, so these shares needn't show which atom is held most loosely.", "A separate calculation of its harmonic spectrum, by frozen waves, found no imaginary mode at its own wavevectors."]}, "run_times": {"this_property": ["Drawing of randomly displaced supercells: 2 s on 4 vCPUs (AMD EPYC).", "r²SCAN single point, 80 runs: from 6 s to 18 s (both of those: 32 atoms, 12 k-points) on 16 vCPUs, summing to 15 min.", "r²SCAN single point, 64 runs: from 13 s (24 atoms, 9 k-points) to 29 s (40 atoms, 6 k-points) on 4 vCPUs (AMD EPYC), summing to 21 min.", "r²SCAN DFPT permittivity and Born charges with their ground state (8 atoms, 75 k-points, further k-points of its own for the field's response): 30 s on 4 vCPUs (AMD EPYC).", "phono3py and FourPhonon, phonon Boltzmann transport with three-phonon scattering and randomly sampled four-phonon processes, after a fit of force constants to given forces (8 atoms, 1,210 three-phonon q-points): 2.6 min on 16 vCPUs (AMD EPYC).", "Together these used 6.0 vCPU-hours."]}}